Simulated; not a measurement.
{"formula": "Cu2HgSiSe3S", "space_group": "Cm", "property": "electronic permittivity and Born charges", "method": {"name": "HSE06 perturbation theory, with the ions held, on the structure from r²SCAN", "program": "dft", "known_error": "In our tests of HSE06 on 19 crystals without moments, the electronic permittivity was typically 2% from the measured one, and at worst 35% too low."}, "notes": ["The structure's stability wasn't tested in HSE06.", "The values leave out spin–orbit coupling.", "The remaining notes are on the crystal's structure and ground state.", "r²SCAN puts Cu's and Ag's filled d levels too high, so such a compound's gap is typically 0.6 to 1.1 eV too narrow, and can close."], "caution": "Some of these results are doubtful; see the notes after them.", "values": {"electronic_permittivity": null, "refractive_index": null, "principal_refractive_indices": null, "birefringence": null, "reflectance_below_the_gap": null, "electronic_polarisability_Å3_per_formula_unit": null, "electronic_permittivity_tensor": null, "born_charges_e": null}, "structure": {"cell": {"a": 8.026, "b": 8.051, "c": 6.669, "beta": 126.51}, "sites": [["Cu", "4b", 0, 0.2351, 0], ["Hg", "2a", 0.501, 0, 0.4883], ["Si", "2a", 1.0006, 0, 0.4774], ["Se", "2a", 0.6435, 0, 0.2122], ["Se", "4b", 0.1289, 0.2204, 0.7511], ["S", "2a", 0.0912, 0, 0.2314]], "relaxed_in": "r²SCAN", "starting_structure": "a calculated one from the Open Quantum Materials Database"}, "ground_state": {"method": "r²SCAN", "program": "dft", "energy_above_hull_meV_per_atom": 11, "magnetic_order": "none"}, "notes_on_the_results": {"notes": ["The numbers that follow are only as calculated, and are too unsure to count as results. The response to a field didn't converge with the k-points of our usual mesh, and no finer one was run.", "Electronic permittivity ε∞, with the ions held: 8.17 along b, and from 7.36 to 7.59 in the plane of a and c, with a mean of 7.71. Well below the gap and above the vibrations, the mean gives a refractive index of 2.776, and the birefringence is 0.145.", "Born charges in e, as means over directions: Cu +0.94, Hg +2.78 (principal values +2.07, +3.08 and +3.19), Si +2.74 (principal values +2.43, +2.86 and +2.93), Se1 −1.79 (principal values −2.65, −1.52 and −1.20), Se2 −1.77 (principal values −2.74, −1.52 and −1.06), S −2.07 (principal values −3.22, −1.73 and −1.25).", "Where the gap without exact exchange is narrow or closed, as it is here, HSE06's electronic permittivity can be far off."]}, "run_times": {"this_property": ["HSE06 single point (8 atoms, 60 k-points): 30 s on 16 vCPUs (AMD EPYC).", "HSE06 DFPT permittivity and Born charges with their ground state (8 atoms, 60 k-points): 15 min on 16 vCPUs (AMD EPYC).", "Together these used 4.1 vCPU-hours."]}}